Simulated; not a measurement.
{"material": "amorphous Ta₃₉Hf₃₁Ti₂₁Zr₉ oxide", "family": "amorphous high-κ oxides", "design": {"base": "Ta", "second": "Zr", "second_percent": 9, "third": "Hf", "third_percent": 31, "fourth": "Ti", "fourth_percent": 21, "nitrogen": 0}, "nominal_atomic_percent": {"Hf": 9.7, "O": 68.7, "Ta": 12.21, "Ti": 6.57, "Zr": 2.82}, "method": "One cell of this glass, which learned potentials quenched from the melt and DFT then relaxed. One cell's values scatter about the glass's. Springs kept the hot anions from pairing. So fast a quench leaves more disorder than a real glass has, and the composition may really crystallise or unmix. VASP then calculated the cells in r²SCAN+rVV10 at one k-point, without spin. A cell counts as relaxed if no force is over 0.15 eV/Å. A learned potential proposes how the ions follow a strain or a field, and directions in which it slides are pinned. That can leave one cell's modulus a fifth too high. The moduli are Voigt's averages, an upper bound. Neighbours are counted within 1.32 times the cation's usual distance to its three nearest anions, and their means are over the cations. The mean bond length averages each kind of bond's median. The formation energy is from the elements' crystals and molecules, whose runs had their own cutoff and k-meshes, with no correction. The electrons' responses are plain r²SCAN's. The spectrum is of independent electrons on a finer mesh, with the empty bands raised by HSE06's shift. Tauc's line is fitted where α is 30,000 to 200,000 per cm, and no gap is given where it ends well below the cells' lowest transitions. The index is at 633 nm, from ε∞ in a finite field, with that spectrum's dispersion.", "check_against_measurements": {"summary": "Against measurements on dense films and bulk glasses of oxides and oxynitrides, this method's mean error, and its root-mean-square error in a change, were: density 1% low and 5% (45 cases); Young's modulus 18% low and 21% (29 cases); index 1% high and 3% (34 cases); dielectric constant κ 3% low and 37% (76 cases); Tauc gap 13% low and 23% (31 cases, and 1 with no value). Over amorphous materials of all sorts, they were 1% high and 2% for 50 bond lengths, and 1% high and 13% for 53 coordination numbers. No formation energy or thermal conductivity was compared.", "properties": {"density": {"bar": "met", "least_change_taken_as_resolved": "12%"}, "Young's modulus": {"bar": "missed, with an error in a change of 21% (23% among films), against a bar of 11% and 64% for predicting no change", "least_change_taken_as_resolved": "26%"}, "refractive index": {"bar": "missed, with an error in a change of 4.1% among films, against a bar of 3.5% and 19% for predicting no change", "least_change_taken_as_resolved": "7%"}, "dielectric constant κ": {"bar": "missed, with an error in a change of 37% (45% among films), against a bar of 15% and 90% for predicting no change", "least_change_taken_as_resolved": "57%"}, "Tauc gap": {"bar": "missed, with an error in a change of 23%, against a bar of 9% and 39% for predicting no change", "least_change_taken_as_resolved": "26%"}, "mean bond length": {"bar": "missed, with an error in a change of 2.7% among films, against a bar of 2% and 22% for predicting no change", "least_change_taken_as_resolved": "4%"}, "mean coordination number": {"bar": "missed, with an error in a change of 13% (15% among films), against a bar of 10% and 69% for predicting no change", "least_change_taken_as_resolved": "17%"}}}, "atoms_in_the_cell": {"Hf": 9, "O": 66, "Ta": 12, "Ti": 7, "Zr": 2}, "density_g_per_cm3": 7.388, "mean_coordination": 6.033, "mean_bond_length_angstrom": 2.027, "formation_energy_ev_per_atom": -3.333, "failures": ["It gave no elastic constants. They came out unstable, which this method's noise can cause."], "structure_from_the_learned_potential": {"cubic_cell_side_angstrom": 10.681, "positions_angstrom": {"Hf": [[5.704, 2.448, 10.64], [0.344, 3.95, 3.199], [7.61, 4.49, 2.77], [10.494, 8.907, 6.469], [8.784, 1.944, 1.06], [0.456, 1.77, 9.347], [9.765, 1.562, 6.139], [7.997, 10.645, 3.875], [3.984, 4.282, 3.894]], "O": [[7.397, 6.642, 3.089], [6.991, 2.863, 1.479], [5.582, 2.11, 6.937], [5.336, 2.71, 4.543], [4.604, 1.112, 9.521], [8.827, 0.193, 1.964], [8.715, 7.679, 5.774], [9.942, 0.629, 10.515], [4.194, 10.292, 6.724], [9.576, 3.305, 10.016], [2.909, 2.701, 4.878], [0.858, 10.649, 5.711], [0.437, 2.74, 7.587], [4.949, 8.793, 3.209], [4.413, 1.761, 1.469], [2.006, 5.393, 7.443], [5.618, 7.194, 4.993], [0.395, 4.789, 1.344], [1.559, 5.324, 4.292], [4.588, 5.989, 8.356], [1.879, 2.406, 10.592], [0.339, 2.951, 5.125], [6.503, 9.628, 5.246], [8.5, 2.938, 7.1], [2.677, 0.657, 2.759], [7.835, 1.712, 5.108], [8.947, 10.178, 5.882], [3.038, 1.964, 7.232], [9.842, 0.922, 4.103], [6.762, 6.665, 9.941], [6.572, 7.634, 7.411], [10.6, 7.309, 2.639], [9.485, 5.248, 3.824], [8.285, 9.112, 10.544], [9.769, 7.212, 0.077], [6.86, 4.828, 7.194], [3.427, 9.022, 9.104], [3.942, 9.771, 0.966], [8.678, 8.828, 3.189], [6.849, 3.622, 9.435], [4.763, 4.295, 0.065], [1.682, 0.318, 8.771], [2.312, 7.55, 1.892], [2.97, 6.747, 10.002], [3.884, 7.621, 6.661], [0.768, 2.025, 2.456], [7.395, 1.159, 10.251], [9.707, 0.654, 8.041], [7.044, 10.312, 8.001], [6.37, 0.391, 2.747], [7.156, 4.538, 4.743], [4.878, 7.11, 1.137], [9.172, 3.114, 2.65], [1.034, 9.179, 0.249], [5.537, 4.929, 2.726], [9.077, 8.676, 8.154], [9.096, 5.7, 8.906], [2.638, 3.8, 2.433], [4.323, 4.862, 5.869], [4.288, 0.143, 4.472], [1.204, 8.095, 7.717], [0.326, 7.669, 4.998], [0.585, 9.737, 2.848], [2.719, 8.59, 4.553], [3.691, 6.329, 3.588], [8.349, 5.182, 1.009]], "Ta": [[0.982, 0.505, 3.809], [2.721, 8.492, 0.335], [4.52, 8.931, 5.205], [8.403, 10.553, 9.261], [3.483, 0.169, 8.419], [9.13, 7.111, 3.987], [2.683, 7.023, 8.025], [1.773, 7.151, 3.67], [6.823, 3.111, 5.886], [4.577, 0.033, 2.522], [5.558, 6.109, 6.651], [5.02, 6.038, 10.27]], "Ti": [[2.503, 2.23, 1.576], [8.44, 7.406, 9.484], [5.416, 6.866, 2.955], [7.478, 9.03, 6.695], [4.252, 1.611, 5.764], [9.845, 5.236, 0.168], [8.25, 4.059, 8.566]], "Zr": [[1.872, 3.532, 6.463], [9.915, 9.03, 1.391]]}}, "structure_relaxed_by_dft": {"cubic_cell_side_angstrom": 10.635, "positions_angstrom": {"Hf": [[5.682, 2.436, 10.607], [0.328, 3.928, 3.201], [7.561, 4.467, 2.778], [10.449, 8.879, 6.449], [8.753, 1.96, 1.052], [0.446, 1.749, 9.305], [9.721, 1.563, 6.11], [7.968, 10.611, 3.859], [3.966, 4.276, 3.863]], "O": [[7.354, 6.629, 3.028], [6.952, 2.854, 1.501], [5.567, 2.086, 6.908], [5.316, 2.701, 4.504], [4.573, 1.098, 9.493], [8.79, 0.209, 1.957], [8.692, 7.658, 5.766], [9.912, 0.57, 10.489], [4.181, 10.202, 6.687], [9.551, 3.257, 9.995], [2.894, 2.673, 4.836], [0.853, 10.6, 5.717], [0.456, 2.736, 7.556], [4.923, 8.76, 3.171], [4.399, 1.785, 1.481], [2.005, 5.372, 7.426], [5.623, 7.166, 4.949], [0.413, 4.77, 1.35], [1.572, 5.264, 4.324], [4.589, 5.987, 8.31], [1.874, 2.418, 10.524], [0.348, 2.918, 5.089], [6.466, 9.587, 5.218], [8.459, 2.928, 7.08], [2.661, 0.633, 2.689], [7.82, 1.758, 5.057], [8.89, 10.153, 5.866], [3.026, 1.908, 7.184], [9.814, 0.91, 4.088], [6.736, 6.61, 9.938], [6.595, 7.557, 7.401], [10.568, 7.26, 2.632], [9.416, 5.215, 3.834], [8.204, 9.067, 10.51], [9.724, 7.19, 0.081], [6.824, 4.775, 7.21], [3.427, 8.924, 9.031], [3.973, 9.75, 0.899], [8.643, 8.796, 3.17], [6.836, 3.673, 9.477], [4.662, 4.23, 0.045], [1.667, 0.275, 8.761], [2.325, 7.519, 1.908], [2.928, 6.657, 9.967], [3.878, 7.555, 6.588], [0.765, 2.018, 2.437], [7.366, 1.177, 10.198], [9.658, 0.668, 8.009], [6.98, 10.268, 7.973], [6.352, 0.415, 2.736], [7.022, 4.617, 4.76], [4.803, 7.117, 1.093], [9.122, 3.086, 2.672], [1.066, 9.109, 0.245], [5.497, 4.923, 2.656], [9.036, 8.674, 8.136], [9.071, 5.68, 8.874], [2.623, 3.803, 2.423], [4.289, 4.807, 5.865], [4.25, 0.147, 4.437], [1.187, 8.056, 7.681], [0.318, 7.631, 4.972], [0.577, 9.702, 2.838], [2.686, 8.583, 4.518], [3.691, 6.314, 3.603], [8.325, 5.139, 1.022]], "Ta": [[1.003, 0.513, 3.806], [2.765, 8.424, 0.331], [4.493, 8.886, 5.17], [8.364, 10.503, 9.222], [3.463, 0.168, 8.369], [9.101, 7.095, 3.973], [2.686, 7.01, 8.003], [1.773, 7.105, 3.667], [6.787, 3.124, 5.877], [4.564, 0.035, 2.483], [5.551, 6.076, 6.581], [4.976, 5.97, 10.214]], "Ti": [[2.493, 2.243, 1.55], [8.368, 7.383, 9.454], [5.41, 6.853, 2.894], [7.436, 9.001, 6.676], [4.243, 1.597, 5.714], [9.821, 5.23, 0.182], [8.219, 4.055, 8.545]], "Zr": [[1.873, 3.545, 6.423], [9.89, 9.036, 1.358]]}}, "run_times": ["melt and quench on the learned potential PET-MAD-S 1.6 (with VASP's single points, to correct its pressure), 6 runs (96 to 102 atoms): 9,287 to 11,154 s each on 4 vCPUs (AMD EPYC).", "r²SCAN+rVV10 relaxation in VASP, 6 runs (96 to 102 atoms): 409 to 2,057 s each on 16 vCPUs (AMD EPYC, Intel Xeon).", "r²SCAN response to a field in VASP, 4 runs (99 to 102 atoms): 2,194 to 2,755 s each on 16 vCPUs (AMD EPYC, Intel Xeon).", "r²SCAN+rVV10 force constants in VASP, 4 runs (99 to 102 atoms): 931 to 1,321 s each on 16 vCPUs (AMD EPYC, Intel Xeon).", "r²SCAN+rVV10 elastic constants in VASP, 5 runs (99 to 102 atoms): 1,174 to 2,902 s each on 16 vCPUs (AMD EPYC, Intel Xeon).", "HSE06 levels in VASP, 4 runs (99 to 102 atoms): 168 to 408 s each on 16 vCPUs (AMD EPYC, Intel Xeon).", "r²SCAN optical spectrum in VASP, 4 runs (99 to 102 atoms): 608 to 1,154 s each on 16 vCPUs (AMD EPYC, Intel Xeon).", "r²SCAN+rVV10 elastic constants in VASP, with no result: 919 s on 16 vCPUs (Intel Xeon)."]}